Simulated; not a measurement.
{"formula": "HgF2", "space_group": "Fm-3m", "property": "phonon spectrum", "method": {"name": "harmonic phonons by finite displacements in r²SCAN", "program": "The DFT code for the forces and phonopy 4.13 for the interpolation, with our own scripts for the force constants and sums", "known_error": "In our tests of r²SCAN on insulators without moments, the highest optical frequency at Γ, without any longitudinal shift, was typically 1.3% from the measured one (91 crystals) and the entropy at 298 K 1.2% (62), with nine in ten within about 6 and 4%, but one soft polar mode was 30% too low."}, "notes": ["The force constants are from frozen waves at 19 distinct wavevectors, on a superlattice that is at least 22 Å across.", "The LO–TO splitting is from Born charges and ε∞ found by perturbation theory with r²SCAN.", "The optical frequencies at Γ are without the shift of the longitudinal modes.", "The sums over the modes are given whether or not the crystal survives to each temperature, and leave out anharmonicity and thermal expansion.", "An instability between the calculated wavevectors could be missed, as could a weak one to a uniform strain.", "The Debye temperature is that of a Debye spectrum with the same mean frequency, and can lie far from the usual one, which rests on the sound waves.", "The dispersion's lines are in the reciprocal axes of the conventional cell, and run from Γ up to the wave that doubles the primitive cell. A point with * is interpolated, which is least sure for the lowest branches, and can make a real mode imaginary. At ζ = 0 the longitudinal modes have their shift for that direction.", "The values leave out spin–orbit coupling.", "The remaining notes are on the crystal's structure and ground state.", "The gap of a halide in r²SCAN is typically 25 to 35% too narrow, by our tests.", "With spin–orbit coupling a gap in r²SCAN is usually too narrow, so it needn't be nearer the real one than the gap without."], "values": {"has_imaginary_modes": false, "highest_frequency_cm-1": 374, "optical_frequencies_at_gamma_cm-1": [192, 192, 192, 243, 243, 243], "highest_longitudinal_frequency_at_gamma_cm-1": 339, "frequencies_at_zone_boundary_cm-1": {"L": [57, 57, 129, 194, 194, 256, 256, 264, 334], "X": [71, 71, 81, 81, 88, 139, 319, 319, 374]}, "dispersion_cm-1": {"(ζ, 0, 0)": {"ζ = 0": [0, 0, 0, 192, 192, 243, 243, 243, 339], "ζ = 1/4": [16, 16, 60, 174, 174, 228, 261, 261, 344], "ζ = 1/2": [33, 33, 105, 143, 143, 185, 290, 290, 356], "ζ = 3/4": [51, 51, 108, 108, 126, 131, 311, 311, 369], "ζ = 1": [71, 71, 81, 81, 88, 139, 319, 319, 374]}, "(ζ, ζ, 0)": {"ζ = 0": [0, 0, 0, 192, 192, 243, 243, 243, 339], "ζ = 1/4": [28, 38, 73, 163, 214, 228, 256, 259, 342], "ζ = 1/2": [58, 70, 110, 126, 183, 248, 263, 282, 353], "ζ = 3/4": [68, 88, 95, 121, 124, 176, 304, 308, 368], "ζ = 1": [71, 71, 81, 81, 88, 139, 319, 319, 374]}, "(ζ, ζ, ζ)": {"ζ = 0": [0, 0, 0, 192, 192, 243, 243, 243, 339], "ζ = 1/8*": [23, 23, 46, 192, 192, 245, 245, 248, 337], "ζ = 1/4": [41, 41, 88, 193, 193, 250, 250, 254, 338], "ζ = 3/8*": [53, 53, 118, 194, 194, 254, 254, 261, 336], "ζ = 1/2": [57, 57, 129, 194, 194, 256, 256, 264, 334]}}, "density_of_states": {"bin_width_cm-1": 20, "percent_of_modes": [0, 2, 8, 10, 5, 10, 9, 5, 5, 5, 3, 3, 5, 7, 6, 6, 2, 6, 4]}, "mean_frequency_cm-1": 184, "mean_frequency_by_element_cm-1": {"Hg": 90, "F": 232}, "debye_temperature_of_the_mean_frequency_K": 353, "widest_gap_cm-1": 7, "branch_groups": [{"branches": 8, "range_cm-1": [0, 327], "kinetic_energy_percent": {"F": 63, "Hg": 37}}, {"branches": 1, "range_cm-1": [334, 374], "kinetic_energy_percent": {"F": 97}}], "zero_point_energy_meV_per_atom": 34.3, "vibrational_free_energy_meV_per_atom": {"50 K": 33, "100 K": 29, "200 K": 9, "298 K": -21, "600 K": -155, "1000 K": -392}, "vibrational_entropy_J_per_K_mol_atoms": {"50 K": 4.6, "100 K": 12.3, "200 K": 24.8, "298 K": 33.7, "600 K": 50.3, "1000 K": 62.9}, "isochoric_heat_capacity_J_per_K_mol_atoms": {"50 K": 7.6, "100 K": 14.7, "200 K": 21.0, "298 K": 23.0, "600 K": 24.4, "1000 K": 24.8}, "isochoric_specific_heat_at_298_K_J_per_g_K": 0.289, "mean_on_site_force_constant_N_per_m": {"Hg": 121, "F": 69}, "rms_displacement_along_one_axis_at_298_K_Å": {"Hg": 0.099, "F": 0.137}, "rms_displacement_along_one_axis_at_0_K_Å": {"Hg": 0.034, "F": 0.07}}, "structure": {"cell": {"a": 5.547}, "sites": [["Hg", "4a", 0, 0, 0], ["F", "8c", 0.25, 0.25, 0.25]], "relaxed_in": "r²SCAN", "starting_structure": "a measured one from the Crystallography Open Database"}, "ground_state": {"method": "r²SCAN", "program": "dft", "energy_above_hull_meV_per_atom": 0, "magnetic_order": "none"}, "notes_on_the_results": {"notes": ["The zone's boundary is listed only where a wave doubles the cell. The softest mode there has 95% of its kinetic energy on Hg, and moves the atoms mostly across the wavevector. Hg moves furthest."]}, "run_times": {"this_property": ["r²SCAN single point, 15 runs: from 4 s (3 atoms, 8×8×8 k-mesh) to 28 s (12 atoms, 128 k-points) on 4 vCPUs (AMD EPYC), summing to 5.1 min.", "r²SCAN single point, 26 runs (24 atoms, 64 k-points): 9 to 20 s each on 16 vCPUs (AMD EPYC), summing to 6.4 min.", "r²SCAN DFPT permittivity and Born charges with their ground state (3 atoms, 8×8×8 k-mesh, further k-points of its own for the field's response): 15 s on 4 vCPUs (AMD EPYC).", "phonopy, phonon spectrum and thermal properties from given force constants (3 atoms): 3 s on 4 vCPUs (AMD EPYC).", "phonopy, phonon density of states from given force constants (3 atoms): 8 s on 4 vCPUs (AMD EPYC).", "phonopy, phonon dispersion from given force constants (3 atoms): 3 s on 4 vCPUs (AMD EPYC).", "Together these used 2.1 vCPU-hours."]}}